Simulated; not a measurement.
{"formula": "Ca2MgAs2", "space_group": "Cmc2_1", "property": "point defect", "of": {"defect": "Cr on Mg's site"}, "method": {"name": "HSE06 supercell at one k-point, with the atoms held where r²SCAN+rVV10 left them after a search in PBEsol, and corrected for its size", "program": "VASP 6.6.1, with our DFT code for the band gap and the permittivities, and pydefect 0.10.1 for the correction", "known_error": "Twelve levels of V to Ni in five semiconductors, none an oxide or halide, lay 0.2 eV too near the valence band on average and up to 0.75."}, "notes": ["Charges from +4 to −2 were calculated, in a supercell of 50 atoms whose images lie 11.0 Å apart. There, at one mean-value k-point, away from Γ, VASP relaxed 39 defect structures with PBEsol, and then, with r²SCAN+rVV10, the best at each charge that the defect held. A relaxation stops, often at its first step in the second functional, once it is predicted to gain under 4 meV more in the first or 8 meV in the second, and that gain is counted. One that runs out of steps may have up to 50 meV left. The size correction (after Kumagai and Oba) uses a static permittivity of 14.3 to 15.1 by axis.", "VASP then ran HSE06 on four of the defect's structures and on the perfect cell, with the atoms held. Those are the states that were stable in r²SCAN or might become so, with any other spin that lay lowest in PBEsol but that neither of the two could hold, and the hybrid hasn't tested any other charge. The valence-band top is the perfect cell's highest level, moved by r²SCAN's step from its k-point to the true top, and the gap of 1.9 eV is HSE06's by our DFT code.", "Where Cr has a partly filled d or f shell, its levels are less sure, since its structures and spins come from semilocal functionals, and a hybrid too can misplace such a shell.", "Only the nearest neighbours are listed, so longer bonds may be left out.", "The remaining notes are on the crystal's structure and ground state.", "The gap in r²SCAN+rVV10 is typically 20 to 30% too narrow, by our tests."], "structure": {"cell": {"a": 4.284, "b": 16.198, "c": 7.205}, "sites": [["Ca", "4a", 0, 0.0345, 0], ["Ca", "4a", 0, 0.2013, 0.3364], ["Mg", "4a", 0, 0.4022, 0.157], ["As", "4a", 0, 0.1767, 0.7513], ["As", "4a", 0, 0.4383, 0.7918]], "relaxed_in": "r²SCAN+rVV10", "starting_structure": "a calculated one, made by putting other elements into a structure from the Materials Project or the Crystallography Open Database and relaxing it with the learned potential PET-OMat"}, "values": {"host_band_gap_eV": 1.9, "stable_charges": [1, 0, -1], "transition_levels": [{"charges": "+1/0", "above_valence_band_eV": 0.27, "below_conduction_band_eV": 1.62}, {"charges": "0/-1", "above_valence_band_eV": 0.96, "below_conduction_band_eV": 0.94}]}, "ground_state": {"method": "r²SCAN+rVV10", "program": "our DFT code", "energy_above_hull_meV_per_atom": 0, "magnetic_order": "none"}, "notes_on_the_results": {"notes": ["As the Fermi level rises through the gap, the defect's charge goes from +1 to 0, then −1. (+1/0) lies 0.27 eV above the valence-band top and 1.62 eV below the conduction-band bottom. (0/−1) lies 0.96 eV above the valence-band top and 0.94 eV below the conduction-band bottom.", "Counting from the valence-band top, the study from r²SCAN+rVV10's energies, in the same gap, has (+2/+1) at 0.07 eV; (+1/0) at 0.47 eV; (0/−1) at 0.96 eV.", "At a charge of +1, with three unpaired electrons and 88% of the atoms' spin on one Cr, it has 4 As at 2.48 to 2.59 Å, where Mg had 4 As at 2.58 to 2.76 Å. At a charge of 0, with four unpaired electrons and 93% of the atoms' spin on one Cr, it has 4 As at 2.56 to 2.69 Å, where Mg had 4 As at 2.58 to 2.76 Å. At a charge of −1, with five unpaired electrons and 94% of the atoms' spin on one Cr, it has 4 As at 2.62 to 2.76 Å and 2 Ca at 3.13 Å, where Mg had 4 As at 2.58 to 2.76 Å and 2 Ca at 3.23 Å."]}, "run_times": {"this_property": ["Our DFT code, r²SCAN single point, 2 runs (10 atoms): 10 s (48 k-points) and 23 s (162 k-points) on 4 vCPUs (AMD EPYC).", "Our DFT code, r²SCAN single point with band energies, 4 runs (10 atoms, 48 k-points): from 9 s (bands at 7 k-points) to 32 s (bands at 67 k-points) on 4 vCPUs (AMD EPYC), summing to 66 s.", "Our DFT code, HSE06 single point with band energies (10 atoms, 48 k-points, bands at 2 k-points): 75 s on 16 vCPUs (AMD EPYC).", "Our DFT code, r²SCAN single point with band energies (10 atoms, 80 k-points, bands at 4 k-points): 14 s on 4 vCPUs (AMD EPYC).", "Our DFT code, r²SCAN DFPT Γ-point phonons, permittivity and Born charges with their ground state (10 atoms, 60 k-points, further k-points of its own for the field's response): 41 s on 16 vCPUs (AMD EPYC).", "pydefect, finite-size charge corrections, 41 runs: 2 to 4 s each on 4 vCPUs, summing to 95 s.", "Its runs, timed or not, include those on the perfect crystal, and the semilocal search for the defect's structures."]}}